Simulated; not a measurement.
{"formula": "Y3Sc3IrGe2", "space_group": "Amm2", "property": "magnetic moments under pressure", "method": {"name": "r²SCAN, from cells of slightly less and more volume with the shape and atoms relaxed, at 0 K", "program": "dft", "known_error": "In our tests of r²SCAN on three strongly magnetic metals, the net moment's fall with pressure was within 12% of the measured one in two of them, but three times too small in YFe₂, and in 29 crystals whose d ln m/d ln V was 1 or more, another meta-GGA found no magnetic order in half, and typically differed by a factor of two in the rest."}, "notes": ["The values leave out spin–orbit coupling."], "caution": "The crystal's structure or ground state is in some doubt; see the notes after the results.", "structure": {"cell": {"a": 4.192, "b": 13.043, "c": 7.524}, "sites": [["Y", "2a", 0, 0, 0], ["Y", "4d", 0, 0.2059, 0.3819], ["Sc", "2b", 0.5, 0, 0.3544], ["Sc", "4e", 0.5, 0.1222, 0.7039], ["Ir", "2a", 0, 0, 0.6028], ["Ge", "4e", 0.5, 0.1648, 0.087]], "relaxed_in": "r²SCAN", "starting_structure": "a guess, made by putting other elements into another crystal's structure, and relaxing or resizing it with learned potentials"}, "values": {"log_moment_slope_with_log_volume": 0.38, "hydrostatic_bulk_modulus_GPa": 84.5}, "ground_state": {"method": "r²SCAN", "program": "dft", "energy_above_hull_meV_per_atom": 0, "magnetic_order": "antiferromagnetic"}, "notes_on_the_results": {"notes": ["With 2% less and more volume (steps of 0.02 in ln V), and the shape and atoms relaxed, in the same magnetic order, the pressure changes by +1.76 and −1.62 GPa, which is a bulk modulus of 84.5 GPa. Each 1% of volume changes a by 0.31%, b by 0.35% and c by 0.34%.", "The integral of the spin density's size, which is 0.24 μB per atom, changes by −0.80% when squeezed and by +0.73% when stretched, so d ln m/d ln V is 0.38.", "The remaining notes are on the crystal's structure and ground state.", "The crystal's relaxation began in space group P-62m with 9 atoms in the primitive cell, and didn't keep that symmetry.", "Only some starts reach its moments, and DFT often gives such a metal moments that the real one lacks, so this one's may not be real."]}, "run_times": {"this_property": ["r²SCAN relaxation in a fixed cell, 6 runs (18 atoms, 216 k-points, spin-polarised): from 1.9 min (4 steps) to 8.6 min (5 steps) on 16 vCPUs, summing to 25 min."]}}